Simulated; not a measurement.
{"formula": "CuAu3Zn6", "space_group": "P2_1/m", "property": "orbital make-up of the electronic states", "method": {"name": "r²SCAN, with Löwdin's projections of the states", "program": "our DFT code", "known_error": "In our tests on 61 crystals, our DFT code and VASP agreed within 0.05 eV on a centre and 1 point on a share nine times in ten, but another choice of orbitals often changes a share by 10 to 60% of itself, and typically moves a centre by 0.1 eV, or by 0.3 for an early metal's d and 0.7 for a metal's p."}, "notes": ["Our DFT code projects the states on free atoms' orbitals, made orthogonal by Löwdin's method, and our own script averages over energy, so counts and shares are approximate.", "A shell's centre is the mean energy of the middle 80% of its filled states, over all its element's atoms, and its marks are the means around their 10% and 90% points. Its count includes its share of the bonds, so a formally empty shell has one too.", "In our tests against measurement (in arXiv:1505.05245 and arXiv:2007.11150), r²SCAN put the d states of Zn and Cd 1.6 to 3.2 eV too high.", "Energies are from the Fermi level, and states are counted down to −12 eV, or −17 for Zn 3d. A shell may have gaps between its marks, so its centre is a mean and needn't be a level. Weight in a distant band can pull a mark far out, and the centre too.", "Densities of states are of both spins, and are converged to about 5%, except beside narrow peaks and in dips. Those at the Fermi level are averaged over about 0.1 eV, so beside a steep edge they take in its tail.", "These states are calculated without spin–orbit coupling, which would split Au 5d."], "caution": "Some of these results are doubtful; see the notes after them.", "structure": {"cell": {"a": 7.376, "b": 4.418, "c": 9.624, "beta": 109.99}, "sites": [["Cu", "2e", 0.1014, 0.25, 0.0651], ["Au", "2e", 0.3289, 0.25, 0.8794], ["Au", "2e", 0.7007, 0.25, 0.4784], ["Au", "2e", 0.917, 0.25, 0.2705], ["Zn", "2e", 0.1047, 0.25, 0.5709], ["Zn", "2e", 0.2985, 0.25, 0.3558], ["Zn", "2e", 0.4937, 0.25, 0.1732], ["Zn", "2e", 0.4999, 0.25, 0.6666], ["Zn", "2e", 0.7253, 0.25, 0.9697], ["Zn", "2e", 0.9125, 0.25, 0.7861]], "relaxed_in": "r²SCAN", "starting_structure": "a calculated one from the Alexandria database"}, "values": {"filled_shells": {"Cu 3d": {"electrons_per_atom": 9.8, "centre_eV": -3.2, "lower_mark_eV": -4.4, "upper_mark_eV": -2.4}, "Au 5d": {"electrons_per_atom": 9.8, "centre_eV": -5.26, "lower_mark_eV": -7.3, "upper_mark_eV": -3.7}, "Zn 3d": {"electrons_per_atom": 10.0, "centre_eV": -7.89, "lower_mark_eV": -8.5, "upper_mark_eV": -7.0}}, "states_at_the_fermi_level_per_eV_per_atom": 0.23, "mean_states_per_eV_per_atom_in_ranges_from_the_fermi_level": {"−1.5 to 0 eV": 0.27, "−0.3 to 0 eV": 0.25, "0 to 0.3 eV": 0.24, "0 to 1.5 eV": 0.22}, "shares_at_the_fermi_level_percent": {"Au 5d": 8, "Cu 3d": 3, "Zn 3d": 1, "the rest": 88}, "states_at_the_fermi_level_per_eV_per_atom_of_its_element": {"Cu 3d": 0.076, "Au 5d": 0.059, "Zn 3d": 0.005}}, "ground_state": {"method": "r²SCAN", "program": "our DFT code", "energy_above_hull_meV_per_atom": 20, "magnetic_order": "none"}, "notes_on_the_results": {"notes": ["Within 1.5 eV of the Fermi level the density of states, per eV and atom and averaged over about 0.1 eV, is highest (0.30) at the lower end of that range. Within 1.5 eV of the Fermi level it is lowest (0.17) at the upper end of that range.", "The rest of the states lies in shells that aren't named, such as most elements' outer s, or in no orbital, as between the atoms. At the Fermi level it is so large that the named shells are a poor description. Most metals' empty p shells aren't projected on, so their neighbours' counts and shares take in part of that weight."]}, "run_times": {"this_property": ["Our DFT code, r²SCAN single point with density of states (20 atoms, 160 k-points, 1,200-point k-mesh for the density of states): 89 s on 16 vCPUs (AMD EPYC)."]}}